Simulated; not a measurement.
{"formula": "Ce2ZrSe5", "space_group": "Pnma", "property": "effective masses", "method": {"name": "r²SCAN without spin–orbit coupling or phonons, as the bare bands' conductivity masses, averaged over each edge's carriers at 300 K", "program": "The DFT code and BoltzTraP2 26.3.1", "known_error": "We have no test on magnets or on bands as narrow as its holes', whose masses depend strongly on the functional, and whose real carriers often hop as small polarons."}, "notes": ["A carrier's mass is the harmonic mean over directions.", "The distance to the next band is the least at one k-point, among the states within 0.1 eV of the edge.", "A density-of-states mass is that of one band with both spins which would hold as many carriers.", "The moments are held in their order, which a real crystal may have lost at 300 K. Another order, even of nearly the same energy, can halve or double a heavy mass.", "The remaining notes are on the crystal's structure and ground state.", "r²SCAN leaves the 4f electron of trivalent Ce at the Fermi level, which can make an insulator a metal. A partly filled 4f shell has several states in r²SCAN, and a calculation can end in one that is up to 0.1 eV per atom above the lowest.", "Beside the open 4f shell of trivalent Ce, Eu or Yb, the gap in r²SCAN usually opens at the 4f levels, and was 4 to 8 times too narrow in our tests on five oxides.", "r²SCAN can choose the wrong magnetic order, or give one to a crystal that really has none."], "caution": "Some of these results are doubtful; see the notes after them.", "structure": {"cell": {"a": 12.179, "b": 8.417, "c": 7.762}, "sites": [["Ce", "8d", 0.1763, 0.0011, 0.0364], ["Zr", "4c", 0.4919, 0.25, 0.0774], ["Se", "4c", 0.207, 0.25, 0.3231], ["Se", "4c", 0.3153, 0.25, 0.8457], ["Se", "4c", 0.4948, 0.25, 0.4463], ["Se", "8d", 0.0837, 0.0369, 0.6678]], "relaxed_in": "r²SCAN", "starting_structure": "a calculated one from the Materials Project"}, "values": {"electron_mass_mₑ": 1.3, "electron_masses_by_direction_mₑ": {"along b": 0.91, "along c": 1.4, "along a": 1.8}, "electron_density_of_states_mass_mₑ": 0.71, "effective_density_of_conduction_states_at_300_K_per_cm3": 1.5e+19, "conduction_bottom_at": "Γ", "distance_to_the_next_conduction_band_of_its_spin_eV": 0.11, "distance_to_the_conduction_bottom_of_the_other_spin_eV": 0.27, "hole_mass_mₑ": 16, "hole_masses_by_direction_mₑ": {"along b": 8.0, "along c": 32, "along a": 36}, "hole_density_of_states_mass_mₑ": 6.6, "effective_density_of_valence_states_at_300_K_per_cm3": 4.3e+20, "valence_top_at": "Γ", "distance_to_the_next_valence_band_of_its_spin_eV": 0.0, "distance_to_the_valence_top_of_the_other_spin_eV": 0.36}, "ground_state": {"method": "r²SCAN", "program": "dft", "energy_above_hull_meV_per_atom": 0, "magnetic_order": "ferromagnetic", "kind_of_order_is_decided_in_this_method": false}, "notes_on_the_results": {"notes": ["The gap of these bands, 0.56 eV, is well under HSE06's, 1.34, so their edges may be other states than the real ones, or have other shapes.", "The conduction band may be cerium's 4f, which r²SCAN misplaces.", "The remaining notes are on the crystal's structure and ground state.", "The magnetic order is undecided, since the lowest states are too close to rank with confidence.", "The gap depends on the order: in r²SCAN and on the same k-points, another state, with opposed spins and no net moment, has a gap that is 0.14 eV wider."]}, "run_times": {"this_property": ["r²SCAN single point with band energies, stopped by an error, 8 runs (32 atoms, 64 k-points, spin-polarised): from 5.9 min (bands at 92 k-points) to 12 min (bands at 160 k-points) on 16 vCPUs (AMD EPYC), summing to 86 min.", "r²SCAN single point with band energies, with its SCF unconverged, 8 runs (32 atoms, 64 k-points, spin-polarised): from 11 min (bands at 74 k-points) to 24 min (bands at 160 k-points) on 16 vCPUs (AMD EPYC), summing to 2.7 h.", "r²SCAN single point with band energies, 8 runs (32 atoms, 64 k-points, spin-polarised): from 21 min (bands at 20 k-points) to 35 min (bands at 160 k-points) on 32 vCPUs (AMD EPYC), summing to 3.7 h.", "BoltzTraP2, band interpolation and Boltzmann transport (32 atoms, 36 bands, 187 irreducible k-points): 9 s on 4 vCPUs (AMD EPYC).", "Together these used 184 vCPU-hours."]}}